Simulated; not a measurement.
{"formula": "CaCrF5", "space_group": "C2/c", "property": "band gap and magnetic moments under pressure", "method": {"name": "r²SCAN+U (U = 1 eV on Cr), from cells of slightly less and more volume with the shape and atoms relaxed, at 0 K", "program": "dft", "known_error": "In our tests of r²SCAN on nine mostly stiff crystals without moments, the gap's dE/d ln V was on average 1.0 eV from the measured one and its dE/dP 7 meV per GPa, though a soft crystal's error per GPa can be many times that, and those tests say nothing of a magnet's slopes."}, "notes": ["The remaining notes are on the crystal's structure and ground state.", "In our tests on five chlorides and bromides, the gap in r²SCAN with a U was up to 1.5 eV too narrow. We have tested no fluoride, whose gap may be several eV too narrow.", "r²SCAN+U can choose the wrong magnetic order, or give one to a crystal that really has none."], "values": {"gap_slope_with_pressure_meV_per_GPa": 20.8, "gap_slope_with_log_volume_eV": -1.67, "least_direct_gap_slope_with_log_volume_eV": -1.67, "log_moment_slope_with_log_volume": 0.06, "hydrostatic_bulk_modulus_GPa": 80.5}, "structure": {"cell": {"a": 8.966, "b": 6.459, "c": 7.535, "beta": 114.91}, "sites": [["Ca", "4e", 0, 0.4554, 0.25], ["Cr", "4a", 0, 0, 0], ["F", "4e", 0, 0.0755, 0.25], ["F", "8f", 0.0124, 0.2933, 0.9712], ["F", "8f", 0.2299, 0.0219, 0.6186]], "relaxed_in": "r²SCAN+U (U = 1 eV on Cr)", "starting_structure": "a measured one from the Crystallography Open Database"}, "ground_state": {"method": "r²SCAN+U", "program": "dft", "energy_above_hull_meV_per_atom": 7, "band_gap_eV": 3.37, "magnetic_order": "antiferromagnetic"}, "notes_on_the_results": {"notes": ["With 2% less and more volume (steps of 0.02 in ln V), and the shape and atoms relaxed, in the same magnetic order, the pressure changes by +1.66 and −1.56 GPa, which is a bulk modulus of 80.5 GPa. Each 1% of volume changes a by 0.27%, b by 0.39% and c by 0.32%, and the angles too.", "The r²SCAN+U gap changes by +35 meV when squeezed and by −32 meV when stretched, so dE/d ln V is −1.67 eV and dE/dP is 20.8 meV per GPa.", "The gap stays direct, so the least direct gap has nearly the same slope.", "The integral of the spin density's size, which is 0.44 μB per atom, changes by −0.11% when squeezed and by +0.11% when stretched, so d ln m/d ln V is 0.06."]}, "run_times": {"this_property": ["r²SCAN+U relaxation in a fixed cell, 7 runs (14 atoms, 245 k-points, spin-polarised): from 27 s (2 steps) to 51 s (4 steps) on 16 vCPUs (AMD EPYC), summing to 4.7 min.", "r²SCAN+U single point with band energies, 3 runs (14 atoms, 245 k-points, bands at 101 k-points, spin-polarised): 21 to 30 s each on 16 vCPUs (AMD EPYC), summing to 76 s.", "Together these used 95 vCPU-minutes."]}}